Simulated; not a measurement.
{"material": "amorphous Nb₀.₆Hf₀.₄O₁.₆₇N₀.₄₂ on InGaAs₂", "family": "amorphous insulators on silicon, germanium and other cubic channels", "design": {"channel": "InGaAs2", "host": "Nb", "guest": "Hf", "share": 0.4, "nitrogen": 0.2}, "what": "one periodic stack of amorphous Nb₀.₆Hf₀.₄O₁.₆₇N₀.₄₂ and InGaAs₂(001), with two interfaces", "formula": "Ga24Hf18In24Nb27As40N21O84", "method": "A stack is periodic, with two abrupt interfaces on InGaAs₂(001), and has no native oxide, interlayer, hydrogen or fixed charge. Both of the channel's faces end in Ga and In. The insulator has just enough extra anions to take the electrons of the faces' cut bonds. The channel is an unstrained, ordered cell of eight atoms, and not a random alloy. The insulator was melted and quenched between the faces by the learned potential PET-MAD, with every mass set to 25 u, under restraints that keep the channel whole, its back bonds free of anions, the anions apart and the film unpolarised. Then r²SCAN relaxed it for up to about eight steps at one k-point, with the channel's inner planes held, and lined up the two sides by the potentials at their atoms. The insulator's edges are medians over 6 cells of the glass alone, which PET-MAD quenched and r²SCAN relaxed. They are from PBE0 with 1/ε∞ of exact exchange, in one snapshot of PET-MAD's zero-point and 300 K vibrations. The channel's edges are HSE06's at r²SCAN's lattice, with the valence edge raised as spin–orbit coupling raises r²SCAN's. The code is our DFT code, but for the channel's lattice and spin–orbit shift and the glass's ε∞, which are VASP's.", "check_against_measurements": {"summary": "This method failed its check, against internal photoemission from one group on 12 channels and photoemission from seven groups on silicon. Between channels, a change in the insulator's conduction edge over the channel's valence edge was 0.68 eV off (root mean square), where 0.5 was allowed and predicting no change gives 0.70. A change of insulator was 0.69 eV off for electrons, against 0.64, and 0.87 for holes, against 0.92. Without silica, both were about twice as far off as predicting no change. Against internal photoemission, the conduction edges of insulators other than silica lay 0.5 eV too low on silicon, on average, and 0.5 eV too high on germanium. Barriers for holes were 0.7 eV too high on average, and Al₂O₃'s and HfO₂'s on silicon 0.9 to 2.3 eV too high. Nine of the alloy channels weren't compared, SiGe among them. The channel's gap, which the barrier for electrons subtracts, is unchecked, as are the density, the permittivity and the bonds.", "properties": {}}, "caveats": ["The potential feels no long-range field, and it sets where the ions near the interface end up, and so the interface's dipole. Melting eight pairs again in r²SCAN moved their mean barriers by up to 0.7 eV, and the standard errors leave that out.", "A stack has a gap if r²SCAN gives it over 0.3 eV at its one k-point. The others are averaged in, and the mean is unsound if they are the majority.", "By our own rule, a cell is partly crystallised if its cations' strongest Bragg peak is over half a perfect crystal's. Glassy ones have 0.15 to 0.4 of it, and some lie between.", "The hybrid's gaps of these glasses can miss those of real films by about 2 eV either way. Silica's is 9.9 eV against a measured 8.9 (Afanas'ev and Stesmans, 2000)."], "this_stack": {"electron_barrier_ev": 1.429, "hole_barrier_ev": 1.941, "r2scan_gap_at_one_k_point_ev": 1.457}, "mean_of_all_stacks": {"electron_barrier_ev": 1.334, "hole_barrier_ev": 2.033, "percent_with_a_gap": 100.0}, "partly_crystallised": false, "strongest_bragg_peak_of_the_cations": 0.32, "mean_atom_of_the_channel_faces": {"bonds_to_insulator_anions": 2.25, "bonds_to_insulator_cations": 0.0, "bonds_along_the_face": 0.0, "share_with_under_four_bonds": 0.062}, "largest_force_left_ev_angstrom": 0.064, "quench_ps": 13.8, "structure_from_learned_potential": {"lattice_angstrom": [[11.782, 0.0, 0.0], [0.0, 11.782, 0.0], [0.0, 0.0, 33.77]], "sites_fractional": [["Ga", 0.9626, 0.9759, 0.4361], ["In", 0.2683, 0.2543, 0.4343], ["Ga", 0.9817, 0.477, 0.4421], ["In", 0.253, 0.8023, 0.445], ["Ga", 0.5313, 0.0291, 0.4311], ["In", 0.7475, 0.2619, 0.4301], ["Ga", 0.4461, 0.4856, 0.4308], ["In", 0.7273, 0.7547, 0.4474], ["As", 0.1096, 0.3683, 0.3946], ["As", 0.3878, 0.1239, 0.3905], ["As", 0.1065, 0.8793, 0.3937], ["As", 0.3595, 0.6416, 0.3942], ["As", 0.6011, 0.3851, 0.3916], ["As", 0.8823, 0.1256, 0.3923], ["As", 0.6123, 0.8687, 0.394], ["As", 0.8753, 0.625, 0.4021], ["Ga", 0.0011, 0.2489, 0.3489], ["In", 0.2461, 0.9979, 0.3486], ["Ga", 0.9959, 0.7433, 0.3519], ["In", 0.243, 0.4987, 0.3503], ["Ga", 0.5015, 0.2518, 0.3475], ["In", 0.7475, 0.9961, 0.3494], ["Ga", 0.4924, 0.7453, 0.3499], ["In", 0.7513, 0.5044, 0.351], ["As", 0.1151, 0.125, 0.3053], ["As", 0.385, 0.375, 0.3053], ["As", 0.1151, 0.625, 0.3053], ["As", 0.385, 0.875, 0.3053], ["As", 0.6151, 0.125, 0.3053], ["As", 0.885, 0.375, 0.3053], ["As", 0.6151, 0.625, 0.3053], ["As", 0.885, 0.875, 0.3053], ["Ga", 0.0, 0.0, 0.2617], ["In", 0.25, 0.25, 0.2617], ["Ga", 0.0, 0.5, 0.2617], ["In", 0.25, 0.75, 0.2617], ["Ga", 0.5, 0.0, 0.2617], ["In", 0.75, 0.25, 0.2617], ["Ga", 0.5, 0.5, 0.2617], ["In", 0.75, 0.75, 0.2617], ["As", 0.1151, 0.375, 0.218], ["As", 0.385, 0.125, 0.218], ["As", 0.1151, 0.875, 0.218], ["As", 0.385, 0.625, 0.218], ["As", 0.6151, 0.375, 0.218], ["As", 0.885, 0.125, 0.218], ["As", 0.6151, 0.875, 0.218], ["As", 0.885, 0.625, 0.218], ["Ga", 0.0, 0.25, 0.1744], ["In", 0.25, 0.0, 0.1744], ["Ga", 0.0, 0.75, 0.1744], ["In", 0.25, 0.5, 0.1744], ["Ga", 0.5, 0.25, 0.1744], ["In", 0.75, 0.0, 0.1744], ["Ga", 0.5, 0.75, 0.1744], ["In", 0.75, 0.5, 0.1744], ["As", 0.1151, 0.125, 0.1308], ["As", 0.385, 0.375, 0.1308], ["As", 0.1151, 0.625, 0.1308], ["As", 0.385, 0.875, 0.1308], ["As", 0.6151, 0.125, 0.1308], ["As", 0.885, 0.375, 0.1308], ["As", 0.6151, 0.625, 0.1308], ["As", 0.885, 0.875, 0.1308], ["Ga", 0.9964, 0.0074, 0.0899], ["In", 0.239, 0.2646, 0.0851], ["Ga", 0.002, 0.5015, 0.0877], ["In", 0.2622, 0.7391, 0.0883], ["Ga", 0.5087, 0.9942, 0.0879], ["In", 0.7408, 0.2572, 0.0868], ["Ga", 0.5027, 0.5002, 0.0853], ["In", 0.7396, 0.7577, 0.0868], ["As", 0.1082, 0.3922, 0.0369], ["As", 0.3868, 0.1208, 0.049], ["As", 0.121, 0.8772, 0.055], ["As", 0.3952, 0.6337, 0.0365], ["As", 0.599, 0.3694, 0.0406], ["As", 0.8829, 0.1301, 0.0464], ["As", 0.6261, 0.8868, 0.0369], ["As", 0.8828, 0.6323, 0.0473], ["Ga", 0.9555, 0.2757, 0.0004], ["In", 0.2576, 0.9841, 0.0092], ["Ga", 0.0051, 0.7664, 0.0118], ["In", 0.2305, 0.5472, 0.9937], ["Ga", 0.5005, 0.1406, 0.9908], ["In", 0.7964, 0.9938, 0.9932], ["Ga", 0.491, 0.7862, 0.9927], ["In", 0.767, 0.4794, 0.0115], ["Nb", 0.3427, 0.0546, 0.6995], ["Nb", 0.8055, 0.6363, 0.7466], ["Nb", 0.8758, 0.9283, 0.5186], ["O", 0.3683, 0.8766, 0.9748], ["Hf", 0.3938, 0.9298, 0.5246], ["N", 0.1964, 0.9205, 0.8763], ["O", 0.6359, 0.1355, 0.4528], ["O", 0.095, 0.6682, 0.9821], ["O", 0.6874, 0.7861, 0.8612], ["O", 0.0596, 0.0946, 0.8916], ["Nb", 0.1145, 0.8049, 0.8504], ["N", 0.7503, 0.68, 0.6978], ["Nb", 0.0007, 0.2469, 0.588], ["O", 0.8666, 0.3748, 0.4624], ["O", 0.5198, 0.2717, 0.5252], ["N", 0.9608, 0.8987, 0.7261], ["O", 0.8091, 0.2451, 0.8163], ["Nb", 0.1715, 0.3784, 0.8152], ["O", 0.9711, 0.6564, 0.6407], ["Nb", 0.0214, 0.9635, 0.9304], ["O", 0.0149, 0.4111, 0.8074], ["O", 0.9027, 0.305, 0.8904], ["N", 0.4828, 0.9437, 0.897], ["O", 0.3814, 0.0903, 0.9556], ["O", 0.1404, 0.7616, 0.6892], ["Nb", 0.5598, 0.4509, 0.8784], ["N", 0.0666, 0.4994, 0.4906], ["O", 0.2918, 0.4924, 0.619], ["O", 0.253, 0.9643, 0.4844], ["Hf", 0.5318, 0.7678, 0.8917], ["O", 0.4497, 0.3354, 0.8838], ["O", 0.284, 0.6227, 0.5198], ["O", 0.0671, 0.6868, 0.5659], ["Nb", 0.4424, 0.406, 0.5136], ["Hf", 0.3008, 0.6202, 0.878], ["O", 0.845, 0.8866, 0.4593], ["O", 0.6548, 0.1227, 0.9794], ["O", 0.9308, 0.8634, 0.6466], ["O", 0.8465, 0.5063, 0.8603], ["O", 0.1156, 0.7526, 0.4815], ["O", 0.8824, 0.0328, 0.9396], ["Nb", 0.454, 0.0155, 0.8416], ["O", 0.041, 0.2107, 0.9626], ["Hf", 0.6579, 0.6902, 0.6463], ["O", 0.4007, 0.772, 0.752], ["O", 0.2489, 0.9806, 0.5588], ["O", 0.0252, 0.8095, 0.9116], ["O", 0.5035, 0.2696, 0.9555], ["O", 0.649, 0.888, 0.7258], ["N", 0.6396, 0.7156, 0.503], ["O", 0.3943, 0.7963, 0.4813], ["O", 0.2519, 0.4826, 0.843], ["N", 0.0014, 0.0119, 0.4902], ["O", 0.3523, 0.7719, 0.9045], ["O", 0.5107, 0.5303, 0.4787], ["O", 0.0825, 0.1211, 0.5634], ["Nb", 0.7978, 0.8569, 0.8304], ["O", 0.9443, 0.8799, 0.9822], ["O", 0.7853, 0.5036, 0.5271], ["O", 0.5661, 0.7487, 0.9472], ["Nb", 0.9964, 0.743, 0.6868], ["Hf", 0.5504, 0.7462, 0.7312], ["N", 0.3991, 0.455, 0.6975], ["O", 0.245, 0.3414, 0.7699], ["N", 0.8301, 0.3505, 0.9714], ["O", 0.9414, 0.9222, 0.5688], ["Hf", 0.0626, 0.2678, 0.9101], ["N", 0.3367, 0.1023, 0.8818], ["Nb", 0.4009, 0.3553, 0.7389], ["Nb", 0.3367, 0.9399, 0.919], ["O", 0.9603, 0.6461, 0.7339], ["O", 0.9446, 0.8209, 0.8414], ["Nb", 0.1462, 0.0605, 0.51], ["Nb", 0.7288, 0.1349, 0.8463], ["Hf", 0.6779, 0.2695, 0.9469], ["O", 0.6818, 0.1978, 0.8935], ["O", 0.4395, 0.451, 0.7835], ["O", 0.5857, 0.1028, 0.8244], ["O", 0.4825, 0.9925, 0.7027], ["O", 0.232, 0.5706, 0.931], ["Hf", 0.6338, 0.9866, 0.6711], ["Nb", 0.8427, 0.3541, 0.5211], ["Nb", 0.3713, 0.2245, 0.9176], ["Nb", 0.2096, 0.0708, 0.6054], ["N", 0.7956, 0.4762, 0.773], ["O", 0.4977, 0.0083, 0.4846], ["Hf", 0.935, 0.7606, 0.5945], ["O", 0.6462, 0.4127, 0.8324], ["O", 0.1068, 0.3771, 0.5735], ["Nb", 0.7515, 0.6601, 0.5376], ["Hf", 0.6093, 0.119, 0.5129], ["O", 0.0855, 0.0864, 0.7953], ["Hf", 0.1849, 0.0782, 0.8448], ["O", 0.2649, 0.7347, 0.8311], ["O", 0.1539, 0.2374, 0.6244], ["O", 0.3093, 0.1914, 0.5749], ["N", 0.7891, 0.7802, 0.7779], ["O", 0.6158, 0.6139, 0.7608], ["Nb", 0.0922, 0.9952, 0.7496], ["O", 0.0503, 0.0985, 0.7098], ["Hf", 0.3112, 0.8568, 0.7891], ["O", 0.6522, 0.8582, 0.6374], ["Nb", 0.8543, 0.4049, 0.8174], ["O", 0.4782, 0.5239, 0.5503], ["Nb", 0.8535, 0.4487, 0.9155], ["O", 0.9875, 0.2746, 0.5238], ["O", 0.5771, 0.5423, 0.6313], ["N", 0.2455, 0.9651, 0.734], ["O", 0.9345, 0.1581, 0.6281], ["Hf", 0.4622, 0.6726, 0.5172], ["N", 0.871, 0.755, 0.5273], ["N", 0.4259, 0.3211, 0.6218], ["N", 0.3576, 0.3841, 0.4629], ["O", 0.0323, 0.4477, 0.9215], ["O", 0.5004, 0.0547, 0.5571], ["N", 0.3262, 0.0286, 0.8089], ["O", 0.736, 0.248, 0.5136], ["O", 0.7428, 0.013, 0.5259], ["N", 0.6758, 0.4332, 0.9178], ["Nb", 0.4379, 0.4715, 0.6431], ["Hf", 0.6066, 0.4512, 0.7758], ["Nb", 0.2666, 0.3404, 0.5979], ["O", 0.7912, 0.025, 0.6929], ["O", 0.1086, 0.9996, 0.6377], ["O", 0.5621, 0.3253, 0.7404], ["O", 0.8683, 0.3342, 0.5793], ["O", 0.7667, 0.6893, 0.5952], ["N", 0.1819, 0.1996, 0.4866], ["Hf", 0.0531, 0.6238, 0.9264], ["O", 0.5146, 0.7089, 0.6781], ["O", 0.798, 0.9978, 0.7909], ["Hf", 0.1404, 0.3557, 0.5131], ["O", 0.1164, 0.6505, 0.8717], ["O", 0.2374, 0.2917, 0.9277], ["Hf", 0.956, 0.0254, 0.6664], ["O", 0.2939, 0.3867, 0.5417], ["O", 0.8839, 0.5943, 0.9361], ["Nb", 0.1295, 0.6391, 0.5173], ["O", 0.1594, 0.2568, 0.8513], ["O", 0.451, 0.8009, 0.555], ["O", 0.596, 0.1166, 0.6375], ["O", 0.4654, 0.8625, 0.8254], ["Hf", 0.4632, 0.1517, 0.6052], ["O", 0.165, 0.9808, 0.9559], ["N", 0.4827, 0.5934, 0.8778], ["O", 0.7894, 0.0004, 0.8636], ["N", 0.3412, 0.066, 0.6403], ["O", 0.3572, 0.2006, 0.7188], ["Nb", 0.8052, 0.9202, 0.7431], ["O", 0.1308, 0.8658, 0.7964]]}, "structure_after_r2scan": {"lattice_angstrom": [[11.782, 0.0, 0.0], [0.0, 11.782, 0.0], [0.0, 0.0, 33.77]], "sites_fractional": [["Ga", 0.9651, 0.9698, 0.4344], ["In", 0.2717, 0.2478, 0.4335], ["Ga", 0.989, 0.4691, 0.441], ["In", 0.2591, 0.7962, 0.4433], ["Ga", 0.5324, 0.0194, 0.429], ["In", 0.7485, 0.2566, 0.4323], ["Ga", 0.45, 0.4799, 0.43], ["In", 0.7334, 0.7466, 0.4454], ["As", 0.1135, 0.3631, 0.3934], ["As", 0.3904, 0.1188, 0.3891], ["As", 0.1088, 0.8741, 0.3927], ["As", 0.3645, 0.6379, 0.3937], ["As", 0.6045, 0.3795, 0.392], ["As", 0.8843, 0.1244, 0.3928], ["As", 0.615, 0.8616, 0.3924], ["As", 0.8817, 0.6201, 0.4014], ["Ga", 0.9999, 0.2469, 0.3486], ["In", 0.2447, 0.9964, 0.3484], ["Ga", 0.9955, 0.7418, 0.3514], ["In", 0.2436, 0.4982, 0.3502], ["Ga", 0.502, 0.2509, 0.3475], ["In", 0.7483, 0.9965, 0.3498], ["Ga", 0.4926, 0.7436, 0.349], ["In", 0.7512, 0.5028, 0.3513], ["As", 0.1151, 0.125, 0.3053], ["As", 0.385, 0.375, 0.3053], ["As", 0.1151, 0.625, 0.3053], ["As", 0.385, 0.875, 0.3053], ["As", 0.6151, 0.125, 0.3053], ["As", 0.885, 0.375, 0.3053], ["As", 0.6151, 0.625, 0.3053], ["As", 0.885, 0.875, 0.3053], ["Ga", 0.0, 0.0, 0.2617], ["In", 0.25, 0.25, 0.2617], ["Ga", 0.0, 0.5, 0.2617], ["In", 0.25, 0.75, 0.2617], ["Ga", 0.5, 0.0, 0.2617], ["In", 0.75, 0.25, 0.2617], ["Ga", 0.5, 0.5, 0.2617], ["In", 0.75, 0.75, 0.2617], ["As", 0.1151, 0.375, 0.218], ["As", 0.385, 0.125, 0.218], ["As", 0.1151, 0.875, 0.218], ["As", 0.385, 0.625, 0.218], ["As", 0.6151, 0.375, 0.218], ["As", 0.885, 0.125, 0.218], ["As", 0.6151, 0.875, 0.218], ["As", 0.885, 0.625, 0.218], ["Ga", 0.0, 0.25, 0.1744], ["In", 0.25, 0.0, 0.1744], ["Ga", 0.0, 0.75, 0.1744], ["In", 0.25, 0.5, 0.1744], ["Ga", 0.5, 0.25, 0.1744], ["In", 0.75, 0.0, 0.1744], ["Ga", 0.5, 0.75, 0.1744], ["In", 0.75, 0.5, 0.1744], ["As", 0.1151, 0.125, 0.1308], ["As", 0.385, 0.375, 0.1308], ["As", 0.1151, 0.625, 0.1308], ["As", 0.385, 0.875, 0.1308], ["As", 0.6151, 0.125, 0.1308], ["As", 0.885, 0.375, 0.1308], ["As", 0.6151, 0.625, 0.1308], ["As", 0.885, 0.875, 0.1308], ["Ga", 0.998, 0.0055, 0.0893], ["In", 0.2401, 0.2626, 0.085], ["Ga", 0.0022, 0.5005, 0.087], ["In", 0.2635, 0.7381, 0.0879], ["Ga", 0.5093, 0.9932, 0.0873], ["In", 0.744, 0.2535, 0.086], ["Ga", 0.5039, 0.499, 0.0849], ["In", 0.7423, 0.7548, 0.0864], ["As", 0.1091, 0.3883, 0.0362], ["As", 0.3853, 0.1179, 0.0485], ["As", 0.123, 0.8763, 0.0539], ["As", 0.3978, 0.6311, 0.0362], ["As", 0.6005, 0.3663, 0.04], ["As", 0.8846, 0.1255, 0.0448], ["As", 0.6277, 0.884, 0.0362], ["As", 0.8841, 0.6299, 0.0456], ["Ga", 0.9587, 0.2711, 0.999], ["In", 0.2586, 0.9817, 0.0067], ["Ga", 0.0102, 0.7624, 0.0108], ["In", 0.2338, 0.5413, 0.9936], ["Ga", 0.4977, 0.1367, 0.9903], ["In", 0.7948, 0.9905, 0.991], ["Ga", 0.4946, 0.7803, 0.9912], ["In", 0.7669, 0.4779, 0.0092], ["Nb", 0.3483, 0.0418, 0.6985], ["Nb", 0.8128, 0.6134, 0.7442], ["Nb", 0.881, 0.9189, 0.5163], ["O", 0.3691, 0.8682, 0.9744], ["Hf", 0.4013, 0.9195, 0.5237], ["N", 0.2025, 0.9093, 0.8734], ["O", 0.6354, 0.1256, 0.4497], ["O", 0.0983, 0.6615, 0.9816], ["O", 0.6913, 0.7811, 0.859], ["O", 0.0634, 0.0846, 0.8901], ["Nb", 0.1206, 0.7919, 0.849], ["N", 0.7607, 0.6694, 0.6954], ["Nb", 0.0053, 0.2308, 0.5865], ["O", 0.875, 0.3698, 0.4606], ["O", 0.5242, 0.2626, 0.5225], ["N", 0.9713, 0.8708, 0.7225], ["O", 0.8111, 0.2336, 0.816], ["Nb", 0.178, 0.3713, 0.814], ["O", 0.9732, 0.6359, 0.6365], ["Nb", 0.0206, 0.9526, 0.9297], ["O", 0.0215, 0.4075, 0.8083], ["O", 0.9094, 0.303, 0.8854], ["N", 0.4857, 0.938, 0.8981], ["O", 0.3808, 0.0832, 0.9548], ["O", 0.1484, 0.7322, 0.6839], ["Nb", 0.5632, 0.4431, 0.8781], ["N", 0.0746, 0.4876, 0.4895], ["O", 0.296, 0.4772, 0.6181], ["O", 0.2601, 0.9547, 0.4823], ["Hf", 0.5362, 0.7625, 0.8895], ["O", 0.4508, 0.3303, 0.8842], ["O", 0.2913, 0.6105, 0.5168], ["O", 0.0767, 0.6798, 0.5629], ["Nb", 0.4446, 0.3969, 0.5129], ["Hf", 0.3078, 0.6089, 0.8778], ["O", 0.8481, 0.8802, 0.4568], ["O", 0.6527, 0.1179, 0.9799], ["O", 0.9426, 0.8439, 0.6435], ["O", 0.8408, 0.4993, 0.8594], ["O", 0.1214, 0.7391, 0.4778], ["O", 0.8795, 0.0218, 0.9366], ["Nb", 0.4564, 0.0081, 0.8418], ["O", 0.0374, 0.2008, 0.9603], ["Hf", 0.6646, 0.678, 0.6441], ["O", 0.4137, 0.7582, 0.7529], ["O", 0.2559, 0.9693, 0.5568], ["O", 0.0299, 0.7996, 0.9107], ["O", 0.5005, 0.2645, 0.9555], ["O", 0.6528, 0.8672, 0.7233], ["N", 0.6456, 0.7051, 0.5002], ["O", 0.4003, 0.7864, 0.4801], ["O", 0.2608, 0.4724, 0.842], ["N", 0.0085, 0.0, 0.4885], ["O", 0.3556, 0.7627, 0.9037], ["O", 0.5148, 0.5215, 0.4778], ["O", 0.0887, 0.1083, 0.5618], ["Nb", 0.8048, 0.8433, 0.8273], ["O", 0.9505, 0.8766, 0.9805], ["O", 0.7968, 0.4939, 0.5255], ["O", 0.5689, 0.7445, 0.9455], ["Nb", 0.004, 0.7179, 0.6835], ["Hf", 0.5583, 0.7239, 0.7296], ["N", 0.4135, 0.4379, 0.694], ["O", 0.2502, 0.3345, 0.7683], ["N", 0.8327, 0.3456, 0.9702], ["O", 0.9436, 0.9103, 0.5666], ["Hf", 0.065, 0.2568, 0.9083], ["N", 0.3423, 0.0977, 0.8793], ["Nb", 0.406, 0.342, 0.737], ["Nb", 0.3395, 0.927, 0.9183], ["O", 0.9662, 0.6182, 0.73], ["O", 0.951, 0.8103, 0.8398], ["Nb", 0.1532, 0.0484, 0.5086], ["Nb", 0.732, 0.1308, 0.8488], ["Hf", 0.6768, 0.2672, 0.9493], ["O", 0.6915, 0.1885, 0.8975], ["O", 0.4474, 0.4407, 0.7801], ["O", 0.5907, 0.0972, 0.8263], ["O", 0.4904, 0.9882, 0.7033], ["O", 0.2363, 0.5616, 0.9309], ["Hf", 0.639, 0.9726, 0.6705], ["Nb", 0.848, 0.3435, 0.5193], ["Nb", 0.3716, 0.2172, 0.9167], ["Nb", 0.2175, 0.057, 0.6045], ["N", 0.8034, 0.4554, 0.7726], ["O", 0.5023, 0.9974, 0.4825], ["Hf", 0.942, 0.7461, 0.5918], ["O", 0.6455, 0.3978, 0.8322], ["O", 0.1098, 0.3613, 0.5729], ["Nb", 0.7576, 0.6511, 0.535], ["Hf", 0.613, 0.1094, 0.5101], ["O", 0.0933, 0.0659, 0.7937], ["Hf", 0.1893, 0.0696, 0.8436], ["O", 0.2729, 0.7195, 0.8309], ["O", 0.16, 0.2224, 0.6237], ["O", 0.315, 0.1781, 0.5743], ["N", 0.7977, 0.7527, 0.777], ["O", 0.6263, 0.586, 0.755], ["Nb", 0.0993, 0.9719, 0.7484], ["O", 0.0557, 0.0754, 0.7087], ["Hf", 0.3209, 0.8413, 0.7896], ["O", 0.6513, 0.8455, 0.636], ["Nb", 0.8621, 0.3921, 0.8186], ["O", 0.4827, 0.5142, 0.5494], ["Nb", 0.8575, 0.4421, 0.9144], ["O", 0.9916, 0.2625, 0.5216], ["O", 0.5873, 0.5294, 0.6279], ["N", 0.2524, 0.9469, 0.7325], ["O", 0.9437, 0.1392, 0.6263], ["Hf", 0.4686, 0.6632, 0.5154], ["N", 0.8777, 0.7439, 0.5236], ["N", 0.4354, 0.3096, 0.6187], ["N", 0.3613, 0.3782, 0.4617], ["O", 0.0341, 0.438, 0.9219], ["O", 0.5061, 0.0457, 0.5547], ["N", 0.3328, 0.0162, 0.8075], ["O", 0.7395, 0.2412, 0.5052], ["O", 0.7492, 0.007, 0.5227], ["N", 0.6777, 0.4273, 0.918], ["Nb", 0.4469, 0.4602, 0.6397], ["Hf", 0.6146, 0.4276, 0.7746], ["Nb", 0.2709, 0.3268, 0.5975], ["O", 0.8, 0.9999, 0.6898], ["O", 0.1177, 0.9822, 0.6359], ["O", 0.564, 0.3011, 0.7405], ["O", 0.8684, 0.3129, 0.5766], ["O", 0.7716, 0.6814, 0.5924], ["N", 0.1864, 0.1888, 0.4853], ["Hf", 0.0582, 0.6145, 0.926], ["O", 0.5213, 0.6901, 0.6764], ["O", 0.8103, 0.9706, 0.7845], ["Hf", 0.1444, 0.3429, 0.5125], ["O", 0.1214, 0.6393, 0.8713], ["O", 0.2364, 0.2827, 0.9265], ["Hf", 0.9644, 0.0054, 0.6646], ["O", 0.2972, 0.3728, 0.5412], ["O", 0.8875, 0.5882, 0.934], ["Nb", 0.1373, 0.6291, 0.5146], ["O", 0.1631, 0.2473, 0.8489], ["O", 0.4597, 0.7906, 0.5537], ["O", 0.6028, 0.1017, 0.6361], ["O", 0.4693, 0.8507, 0.8283], ["Hf", 0.4708, 0.1393, 0.6041], ["O", 0.1677, 0.9719, 0.9533], ["N", 0.4881, 0.587, 0.8761], ["O", 0.7974, 0.9935, 0.8579], ["N", 0.3491, 0.0519, 0.6391], ["O", 0.3551, 0.1885, 0.7171], ["Nb", 0.8141, 0.8868, 0.7387], ["O", 0.1384, 0.8423, 0.7935]]}, "definitions": "The barrier for holes is the channel's valence edge less the insulator's, and that for electrons is the insulator's conduction edge less the channel's. By our own rule, the glass's valence edge passes over one filled level for every 20 anions, which in oxides usually puts it 0.2 to 0.7 eV under the highest, and with nitrogen can put it further. Its conduction edge passes over up to as many empty levels that are spread over fewer than ten atoms.", "run_times": ["r²SCAN and HSE06 on the channel's crystal in our DFT code (8 atoms): 279 s on 16 vCPUs (AMD EPYC).", "melt, quench and vibrations of the glass with PET-MAD, 6 runs (102 atoms): 808 to 2,005 s each on 4 vCPUs (AMD EPYC, Intel Xeon).", "r²SCAN relaxation of the glass in our DFT code, 6 runs (102 atoms): 357 to 1,742 s each on 16 vCPUs (Intel Xeon).", "levels of the glass in our DFT code, once with HSE06 and twice with dielectric-dependent PBE0, 6 runs (102 atoms): 383 to 773 s each on 16 vCPUs (Intel Xeon).", "melt and quench of the insulator on the channel with PET-MAD, 10 runs (238 atoms): 601 to 1,536 s each on 16 vCPUs (AMD EPYC, Intel Xeon).", "r²SCAN relaxation of the stack in our DFT code, 10 runs (238 atoms): 359 to 952 s each on 16 vCPUs (Intel Xeon)."]}